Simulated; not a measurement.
{"formula": "ZrTiC2", "space_group": "R-3m", "property": "band gap", "method": {"name": "HSE06, without phonons or spin–orbit coupling", "program": "dft", "known_error": "In our tests HSE06 closed several narrow gaps, of up to 0.3 eV, and an optical one of 0.75 eV. A zero can also be false where the real crystal has a lower symmetry."}, "caution": "The crystal's structure or ground state is in some doubt; see the notes after the results.", "structure": {"cell": {"a": 3.209, "c": 15.635}, "sites": [["Zr", "3a", 0, 0, 0], ["Ti", "3b", 0, 0, 0.5], ["C", "6c", 0, 0, 0.2448]], "relaxed_in": "r²SCAN", "starting_structure": "a calculated one from the Materials Project"}, "values": {"band_gap_eV": 0.0}, "ground_state": {"method": "r²SCAN", "program": "dft", "energy_above_hull_meV_per_atom": 64, "band_gap_eV": 0.0, "magnetic_order": "none"}, "notes_on_the_results": {"notes": ["The remaining notes are on the crystal's structure and ground state.", "Learned potentials relaxed some other structures of this formula and put them higher, and DFT didn't calculate them, so one may still be lower."]}, "run_times": {"this_property": ["HSE06 single point with band energies (4 atoms, 432 k-points, bands at 3 k-points): 39 s on 16 vCPUs (AMD EPYC)."]}}